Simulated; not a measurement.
{"formula": "CsRb2MgCl5", "space_group": "Immm", "property": "relaxed structure and formation energy", "method": {"name": "r²SCAN+rVV10", "program": "dft"}, "notes": ["A learned potential took the relaxation's first steps, and DFT finished it. No distortion of lower symmetry was looked for, except any that an order of spins or orbitals brings, so the crystal may be unstable against one.", "The hull is built from a list of measured and predicted phases of these elements, in the same method. Most of those were relaxed by a learned potential and then loosely by DFT, which in a few left the potential's cell as it was.", "A label such as Cl1 counts that element's sites, in the structure's order.", "The formation energy is relative to bcc Cs, bcc Rb, hcp Mg and Cl₂ molecules.", "Our list of phases has no other structure of this formula, so none was compared.", "The gap of a halide in r²SCAN+rVV10 is typically 25 to 35% too narrow, by our tests."], "values": {"formation_energy_eV_per_atom": -2.312, "energy_above_hull_meV_per_atom": 9, "cohesive_energy_eV_per_atom": 3.51, "band_gap_eV": 5.28, "gap_is_direct": false, "least_direct_gap_eV": 5.29, "density_g_per_cm3": 3.02, "volume_Å3_per_atom": 30.92, "magnetic_order": "none", "dimensions_of_bonding": 3, "is_polar": false, "nearest_neighbours_Å": {"Mg–Cl": 2.47, "Rb–Cl": 3.18, "Cs–Cl": 3.64}, "neighbours": {"Cs": "10 Cl (8 at 3.64 and 2 at 3.73 Å)", "Rb": "7 Cl (1 at 3.18, 2 at 3.22 and 4 at 3.33 Å)", "Mg": "6 Cl (2 at 2.47 and 4 at 2.53 Å) [MgCl₆ octahedron]", "Cl1": "2 Mg at 2.47 Å (180° apart), 2 Rb at 3.18 Å and 2 Cs at 3.73 Å", "Cl2": "1 Mg at 2.53 Å, 3 Rb (1 at 3.22 and 2 at 3.33 Å) and 2 Cs at 3.64 Å"}, "lowest_mixture_of_other_formulas": [{"formula": "CsMgCl3", "space_group": "P6_3/mmc", "share_of_atoms": 0.556, "formation_energy_eV_per_atom": -2.352, "structure_is_from": "the Materials Project"}, {"formula": "RbCl", "space_group": "Pm-3m", "share_of_atoms": 0.444, "formation_energy_eV_per_atom": -2.282, "structure_is_from": "the Materials Project"}], "energy_above_that_mixture_meV_per_atom": 9}, "structure": {"cell": {"a": 4.936, "b": 7.466, "c": 15.1}, "sites": [["Cs", "2a", 0, 0, 0], ["Rb", "4j", 0.5, 0, 0.2891], ["Mg", "2c", 0.5, 0.5, 0], ["Cl", "2d", 0.5, 0, 0.5], ["Cl", "8l", 0, 0.2367, 0.38]], "relaxed_in": "r²SCAN+rVV10", "before_relaxation": {"source": "a calculated one from the Alexandria database", "space_group": "Immm", "cell": {"a": 5.067, "b": 7.64, "c": 15.353}, "sites": [["Cs", "2a", 0, 0, 0], ["Rb", "4j", 0.5, 0, 0.2899], ["Mg", "2c", 0.5, 0.5, 0], ["Cl", "2d", 0.5, 0, 0.5], ["Cl", "8l", 0, 0.2334, 0.3803]]}}, "notes_on_the_results": {"notes": ["Through its 6 Cl, Mg shares corners with 2 Mg (Mg–Cl–Mg 180°). That count leaves out Cs and Rb.", "The RbCl in the mixture lies 5 meV per atom below its usual form, which is in space group Fm-3m (COD 9009736).", "No moments survive from a start with parallel spins.", "The band gap is indirect, from the zone-boundary point k = (0, 0, 1) to Γ. The least direct gap lies at Γ. Here k is in the reciprocal axes of the conventional cell."], "on_the_method": {"known_error": "On compounds with a large volume per atom in our tests, it missed measured formation enthalpies by 0.06 eV per atom and volumes by 1.7% on average. Its competing phases and elements may have used any of our builds. Put on one zero, their energies agreed within 0.13 meV per atom in nine of ten, but about one magnetic run in fifty ended in another state."}}, "run_times": {"relaxation_and_ground_state": ["The learned potential PET-MAD, first guess at the structure, which DFT may not use (9 atoms): 18 s on 4 vCPUs (AMD EPYC).", "r²SCAN+rVV10 single point, 2 runs (9 atoms): 8 s (135 k-points) and 10 s (45 k-points, spin-polarised) on 4 vCPUs.", "r²SCAN+rVV10 relaxation (9 atoms, 45 k-points, 5 steps): 10 s on 4 vCPUs (AMD EPYC).", "r²SCAN+rVV10 single point with band energies, 2 runs (9 atoms, 45 k-points): 6 s (bands at 8 k-points) and 9 s (bands at 43 k-points) on 4 vCPUs (AMD EPYC).", "Together these used 4.1 vCPU-minutes."]}}